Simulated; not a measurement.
{"material": "amorphous In₆₁Zn₃₉ oxide", "nominal_atomic_percent": {"In": 26.46, "O": 56.62, "Zn": 16.92}, "how_its_cells_were_made": "The learned potential PET-MAD-S 1.6 cooled 6 melts of about 98 atoms (starting temperature 3000 to 3400 K) at 67 to 220 K/ps, with its pressure corrected to DFT's, to 45% of their starting temperature, and then to 300 K in a few ps. VASP, in r²SCAN+rVV10 without spin, then relaxed each glass's atoms and volume at 0 K. Springs kept the hot anions from pairing. So fast a quench leaves more disorder than a real glass has, and the composition may really crystallise or unmix.", "cell": "Number 2 of 6. One cell's values scatter about the glass's.", "atoms_in_the_cell": {"In": 26, "O": 56, "Zn": 17}, "structure": {"method": "A learned potential's quench, last relaxed in r²SCAN+rVV10 by our DFT code.", "cubic_cell_side_angstrom": 10.917, "positions_angstrom": {"In": [[7.9, 4.5, 4.6], [5.81, 5.66, 10.38], [2.76, 4.58, 9.67], [2.31, 3.0, 6.6], [4.93, 8.56, 8.22], [0.05, 10.37, 10.37], [8.42, 2.5, 1.07], [3.96, 8.39, 4.5], [10.45, 0.39, 6.84], [2.97, 5.51, 2.12], [2.13, 0.64, 4.39], [2.4, 9.84, 1.86], [10.91, 2.53, 9.54], [3.25, 0.25, 9.36], [0.22, 4.96, 0.8], [5.64, 4.39, 7.5], [10.76, 5.13, 7.17], [2.59, 1.98, 1.16], [7.91, 6.79, 7.15], [5.07, 1.03, 6.81], [7.75, 0.97, 4.13], [4.67, 2.33, 3.49], [7.37, 10.43, 9.51], [5.5, 8.13, 1.31], [0.12, 3.34, 3.86], [10.01, 8.86, 4.82]], "O": [[9.03, 9.47, 10.47], [1.54, 3.3, 10.86], [2.03, 5.98, 0.15], [9.19, 5.55, 5.89], [0.26, 7.48, 3.87], [7.21, 1.46, 10.53], [4.08, 6.68, 9.1], [7.48, 5.96, 3.14], [0.26, 9.42, 6.48], [0.87, 1.65, 5.71], [5.33, 10.67, 8.57], [8.14, 8.25, 5.63], [4.32, 1.44, 10.83], [7.04, 5.39, 8.68], [2.95, 9.2, 8.68], [4.83, 6.02, 1.37], [8.77, 8.67, 2.88], [3.27, 6.39, 4.06], [6.41, 5.67, 6.01], [3.62, 3.52, 2.15], [6.27, 2.46, 7.8], [8.65, 0.62, 2.25], [4.31, 7.79, 6.39], [1.34, 6.71, 6.88], [6.26, 0.02, 5.46], [3.77, 4.62, 6.6], [0.32, 9.68, 1.66], [3.47, 8.44, 0.89], [0.54, 0.69, 8.66], [6.37, 1.65, 2.62], [3.5, 0.65, 2.61], [9.19, 3.49, 2.95], [5.63, 8.48, 3.34], [3.69, 1.83, 5.25], [3.38, 1.71, 7.89], [9.58, 3.34, 8.05], [1.03, 4.9, 2.68], [0.64, 8.41, 9.71], [10.21, 1.32, 0.24], [6.41, 9.9, 0.58], [1.33, 3.99, 8.27], [1.01, 1.69, 2.86], [2.0, 0.16, 0.12], [9.36, 10.86, 5.05], [5.7, 4.06, 4.05], [8.0, 2.59, 5.42], [2.35, 9.55, 4.01], [7.02, 8.58, 8.12], [9.67, 3.92, 10.75], [7.01, 7.19, 0.2], [8.45, 0.28, 7.77], [9.92, 6.66, 0.8], [4.73, 4.05, 9.53], [1.01, 4.36, 5.43], [9.57, 6.37, 8.55], [7.11, 4.29, 0.75]], "Zn": [[8.24, 9.78, 1.41], [10.54, 0.58, 2.11], [8.17, 2.22, 7.3], [8.7, 4.69, 9.3], [8.17, 6.03, 1.33], [3.18, 6.4, 7.23], [2.5, 7.79, 10.22], [1.32, 6.24, 4.79], [7.54, 9.89, 6.51], [6.02, 4.74, 2.29], [1.19, 8.48, 7.8], [9.72, 7.66, 9.98], [10.46, 7.92, 2.15], [5.68, 2.35, 9.75], [7.35, 7.75, 3.9], [4.74, 5.46, 4.97], [5.75, 0.72, 1.05]]}}, "density": {"method": "The volume that VASP's r²SCAN+rVV10 gave after the learned potential's quench.", "known_error": "It was 4% from the measured density (root mean square) in 45 oxide glasses and dense films.", "g_per_cm3": 6.37}, "thermal_conductivity": {"method": "Calculated by the harmonic theory of Allen and Feldman, in r²SCAN+rVV10 without spin, by our plane-wave PAW DFT code. That relaxed the cell's atoms again at its volume, to 0.003 eV/Å, and found its force constants by perturbation theory, at 500 eV and Γ. They were interpolated to 4×4×4 wavevectors, with the long-ranged forces of the Born charges. A mode's diffusivity sums its couplings to the others by the heat flux, and we gave that sum's delta function a Gaussian's standard deviation of 0.95 meV, which is four spacings of the lower half of the modes. The modes have Bose–Einstein statistics, and the structure is frozen at every temperature. Anharmonicity, the long free paths of sound waves, any electrons' heat and a film's interfaces are left out.", "known_error": "It usually reads low, and it failed its check on films. For about 55 bulk oxide glasses at room temperature, it gave a median 0.8 of the measured value, and 0.65 to 1.1 for eight in ten. About a quarter of those were measured as diffusivities, which we multiplied by our own heat capacities. For 19 oxide and nitride films the median was 0.8 too, but that range was 0.5 to 1.6, and it predicted the changes between one laboratory's films no better than assuming none. In–Zn and In–Ga–Zn oxides read 0.45 to 0.75, and no oxide of Hf or Zr could be checked. Other temperatures are nearly unchecked, and the cold values can be much lower still, as Si₃N₄'s was at 100 K.", "cautions": ["Some of these results are doubtful; see the notes after them."], "at_300_k_w_per_m_k": 0.793, "along_x_y_and_z_at_300_k_w_per_m_k": [0.782, 0.779, 0.817], "by_temperature_w_per_m_k": {"100 K": 0.468, "150 K": 0.601, "200 K": 0.691, "250 K": 0.751, "300 K": 0.793, "400 K": 0.842, "500 K": 0.868, "600 K": 0.883}, "notes_on_the_results": {"cautions": ["In this cell, the Bragg reflections are near or over our limit for a glass, so there may be some crystalline order."]}}, "dielectric_response": {"method": "Perturbation theory in r²SCAN+rVV10 by our DFT code, on a shifted 2×2×2 mesh, with the ions' part from the harmonic modes at Γ. One soft mode can dominate that part in a cell.", "known_error": "These weren't themselves checked against measurements. In 356 oxide cells both constants were a median 2% above those of a method in VASP, whose static constant erred by about 25% against measured oxides. That one was 1.6 to 1.8 times too high for five of nine films with much La or Zr, and only 0.4 to 0.6 of the four highest measured constants, those of Nb₂O₅, SrTa₂O₆, LaLuO₃ and a bismuth borate.", "electronic_dielectric_constant": 4.53, "static_dielectric_constant": 14.7, "mean_born_charges_e": {"In": 3.18, "O": -2.12, "Zn": 2.13}}, "notes_on_the_results": {"remarks": ["1 of the 6 melts showed Bragg peaks at first, and ended amorphous only when cooled again, faster."]}, "run_times": ["r²SCAN+rVV10 relaxation, perturbation theory with a field and Allen–Feldman sums in our DFT code (99 atoms): 648 s on 16 vCPUs (AMD EPYC)."]}